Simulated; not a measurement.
{"formula": "Li3OBr", "space_group": "Pm-3m", "property": "spin–orbit splittings at the band edges", "method": {"name": "r²SCAN with spin–orbit coupling", "program": "dft", "known_error": "In our tests on 11 semiconductors with no atom heavier than tellurium, r²SCAN's split-off energies were typically 5% under the measured ones (in Carrier and Wei, arXiv:cond-mat/0403409), while its gaps are usually too narrow, and its spin splittings have had only one test against measurement (Sakano et al., arXiv:1205.3005)."}, "notes": ["The bands, and so the gap, were made self-consistent with spin–orbit coupling, with no atom moved.", "The crystal has an inversion, which with time reversal keeps every level twofold, so no band's spins are split.", "The remaining notes are on the crystal's structure and ground state.", "The gap in r²SCAN is typically 20 to 30% too narrow, by our tests."], "structure": {"cell": {"a": 3.953}, "sites": [["Li", "3c", 0, 0.5, 0.5], ["O", "1b", 0.5, 0.5, 0.5], ["Br", "1a", 0, 0, 0]], "relaxed_in": "r²SCAN", "starting_structure": "a calculated one from the Materials Project"}, "values": {"r²SCAN_gap_without_the_coupling_eV": 5.17, "r²SCAN_gap_with_the_coupling_eV": 5.15, "valence_top_at": "M", "conduction_bottom_at": "M", "valence_spin_splitting_meV": 0, "valence_spin_splitting_coefficient_α_eV_Å": 0, "conduction_spin_splitting_meV": 0, "conduction_spin_splitting_coefficient_α_eV_Å": 0}, "ground_state": {"method": "r²SCAN", "program": "dft", "energy_above_hull_meV_per_atom": 40, "magnetic_order": "none"}, "notes_on_the_results": {"notes": ["Without the coupling, neither edge is a threefold level that lies clear of the other bands, so no split-off energy is given."]}, "run_times": {"this_property": ["r²SCAN+SOC single point with band energies (5 atoms, 128 k-points, with a search for the band edges over many further k-points): 5 s on 4 vCPUs (AMD EPYC)."]}}